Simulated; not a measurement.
{"formula": "VN", "space_group": "I4_1md", "property": "dielectric response", "method": {"name": "r²SCAN perturbation theory, at 0 K", "program": "dft", "known_error": "In our tests against measurements, in r²SCAN, electronic permittivities were typically 5% off (81 crystals)."}, "caution": "Some of these results are doubtful; see the notes after them.", "structure": {"cell": {"a": 2.672, "c": 9.495}, "sites": [["V", "4a", 0, 0, 0], ["N", "4a", 0, 0, 0.4177]], "relaxed_in": "r²SCAN", "starting_structure": "a guess, made by putting other elements into a known structure and scaling its cell"}, "values": {"static_permittivity": null, "electronic_permittivity": null, "ionic_permittivity": null, "refractive_index": null, "principal_refractive_indices": null, "birefringence": null, "reflectance_below_the_gap": null, "electronic_polarisability_Å3_per_formula_unit": null, "static_permittivity_tensor": null, "electronic_permittivity_tensor": null, "born_charges_e": null, "infrared_active_frequencies_cm-1": null, "permittivity_that_each_adds": null, "other_optical_frequencies_cm-1": null, "highest_polar_longitudinal_frequency_cm-1": null}, "ground_state": {"method": "r²SCAN", "program": "dft", "energy_above_hull_meV_per_atom": 26, "magnetic_order": "none"}, "notes_on_the_results": {"notes": ["The k-mesh may be coarse for the vibrations. It wasn't refined further, since a small error in their forces would change the static permittivity by under 4%.", "The numbers that follow are only as calculated, and are too unsure to count as results. In r²SCAN the gap is only 0.10 eV, just under our limit of 0.1 eV, below which the response to a field may not be converged.", "Electronic permittivity ε∞, with the ions held: 45.06 in the plane of a and b and 29.97 along c, with a mean of 40.03. Well below the gap and above the vibrations, the mean gives a refractive index of 6.327, and the birefringence is 1.238, with the lower index for a field along c. The least direct gap is only 0.19 eV in r²SCAN, whose gaps are usually too narrow, so the electronic permittivity and the figures that grow with it may be too large. In our tests r²SCAN's ε∞ was 7% above measurement in GaAs, but 29% in Cu₂O, whose band edge has d states.", "Born charges in e, as means over directions: V +1.89 (principal values +0.41, +1.66 and +3.60), N −1.89 (principal values −3.68, −1.58 and −0.41). For a shift and a field along c they are +0.41 and −0.41.", "Static permittivity, with the ions free and the cell held: 51.9 in the plane of a and b and 30.1 along c, with a mean of 44.6. Of the 4.60 that the ions add to the mean permittivity, 3.28 comes from the vibration at 555 cm⁻¹ (kinetic energy 87% N and 13% V) and 1.16 from that at 577 cm⁻¹ (82% N and 18% V). The lowest vibration that adds 0.1 or more is at 297 cm⁻¹ (91% V), and adds 0.12. The polar vibrations' mean frequency, weighted by what each adds and taken over inverse squares, is 543 cm⁻¹.", "Optical vibrations at Γ, without the longitudinal shift, in cm⁻¹: 297* (×2), 474, 555* (×2), 577* (×2), 608*, 687. Those marked * are infrared-active. The lowest optical vibration's kinetic energy is 91% V, and the highest one's 96% N. With the field that a long polar wave brings, the polar vibrations reach 609 cm⁻¹ at most, so the highest frequency is still the 687 of one that isn't polar.", "The remaining notes are on the crystal's structure and ground state.", "The crystal lies 26 meV per atom above another structure of this formula, one from the Materials Project in space group P-6m2.", "In r²SCAN, a gap as narrow as this crystal's is often half the real one, or less."]}, "run_times": {"this_property": ["r²SCAN DFPT Γ-point phonons, permittivity and Born charges with their ground state (4 atoms, 1,125 k-points, further k-points of its own for the field's response): 20 s on 16 vCPUs (AMD EPYC)."]}}